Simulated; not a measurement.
{"formula": "Ti(IO3)4", "space_group": "P-1", "property": "Seebeck coefficient against doping and temperature", "of": {"carriers": "electrons"}, "method": {"name": "Boltzmann equation at a constant relaxation time, on r²SCAN's bands with spin–orbit coupling", "program": "The DFT code and BoltzTraP2 26.3.1", "known_error": "In our only tests with gaps over 1 eV in r²SCAN, on three oxides and TiCoSb, whose gaps reach 2.2 eV, it fell short of all 14 measured coefficients, typically by a third."}, "notes": ["BoltzTraP2 interpolated the bands from 212 k-points that symmetry leaves distinct, and misses further points near the edges by about 1 meV.", "Each mass is that of one parabolic band with as many electrons and the same conductivity or Seebeck coefficient.", "The values without an axis are for grains of all orientations side by side. In so low a symmetry the axes are the conductivity's principal ones, which are found anew at each doping and temperature.", "While one sign of carrier conducts, the coefficient depends on how the relaxation time changes with energy, and not on its length. The second set of values has scattering in proportion to the density of states, which in doped crystals missed measurements by more, nearly always falling short, and sometimes had the wrong sign.", "Doping only moves the Fermi level in the static crystal's bands, which is crude at 10²¹ per cm³. Phonon drag and polarons are left out, and whether the crystal can be so doped or so heated isn't calculated.", "The remaining notes are on the crystal's structure and ground state.", "The gap in r²SCAN is typically 20 to 30% too narrow, by our tests."], "caution": "Some of these results are doubtful; see the notes after them.", "structure": {"cell": {"a": 5.38, "b": 6.813, "c": 7.521, "alpha": 89.91, "beta": 75.39, "gamma": 77.88}, "sites": [["Ti", "1a", 0, 0, 0], ["I", "2i", 0.0761, 0.3149, 0.3216], ["I", "2i", 0.4818, 0.2611, 0.7768], ["O", "2i", 0.0621, 0.738, 0.872], ["O", "2i", 0.1551, 0.4423, 0.6124], ["O", "2i", 0.262, 0.9036, 0.1304], ["O", "2i", 0.2751, 0.0743, 0.7991], ["O", "2i", 0.3389, 0.8005, 0.4557], ["O", "2i", 0.3483, 0.4045, 0.1828]], "relaxed_in": "r²SCAN", "starting_structure": "a calculated one from the Open Quantum Materials Database"}, "values": {"net_doping_per_cm3": [1e+18, 1e+19, 1e+20, 1e+21], "seebeck_coefficient_microvolt_per_K": {"300 K": [-493, -299, -133, -65], "600 K": [-623, -426, -241, -108], "900 K": [-701, -503, -310, -142]}, "seebeck_coefficient_with_scattering_by_density_of_states_microvolt_per_K": {"300 K": [-424, -231, -65, 29], "600 K": [-527, -330, -142, 1], "900 K": [-600, -402, -208, -40]}, "seebeck_coefficient_by_axis_microvolt_per_K": {"best conducting": {"300 K": [-499, -304, -140, -58], "600 K": [-625, -428, -242, -98], "900 K": [-695, -497, -303, -129]}, "second": {"300 K": [-478, -283, -114, -99], "600 K": [-627, -432, -258, -142], "900 K": [-729, -532, -340, -171]}, "third": {"300 K": [-496, -301, -135, -27], "600 K": [-608, -410, -216, -85], "900 K": [-678, -480, -288, -136]}}, "conductivity_over_relaxation_time_1e18_per_ohm_m_s": {"300 K": [0.029, 0.29, 2.6, 14], "600 K": [0.02, 0.2, 1.8, 12], "900 K": [0.013, 0.13, 1.3, 9.4]}, "conductivity_over_relaxation_time_by_axis_1e18_per_ohm_m_s": {"best conducting": {"300 K": [0.052, 0.51, 4.7, 28], "600 K": [0.037, 0.37, 3.4, 22], "900 K": [0.024, 0.24, 2.3, 17]}, "second": {"300 K": [0.022, 0.22, 1.7, 10], "600 K": [0.014, 0.14, 1.2, 9.4], "900 K": [0.0099, 0.099, 0.96, 8.0]}, "third": {"300 K": [0.014, 0.14, 1.3, 4.6], "600 K": [0.0098, 0.097, 0.86, 4.0], "900 K": [0.0058, 0.058, 0.54, 3.4]}}, "fermi_level_above_the_conduction_band_bottom_eV": {"300 K": [-0.08, -0.02, 0.06, 0.21], "600 K": [-0.24, -0.12, 0.01, 0.17], "900 K": [-0.44, -0.26, -0.08, 0.13]}, "conductivity_mass_in_electron_masses": {"300 K": [0.96, 0.97, 1.1, 2.0], "600 K": [1.4, 1.4, 1.5, 2.4], "900 K": [2.1, 2.1, 2.2, 3.0]}, "seebeck_mass_in_electron_masses": {"300 K": [1.0, 1.0, 1.1, 2.2], "600 K": [1.4, 1.4, 1.5, 2.0], "900 K": [1.7, 1.7, 1.7, 1.9]}, "highest_power_factor_over_relaxation_time_1e10_W_per_m_K2_s": {"300 K": 6.0, "600 K": 15, "900 K": 19}, "doping_at_that_power_factor_per_cm3": {"300 K": 1e+21, "600 K": 6e+20, "900 K": 7e+20}, "seebeck_coefficient_at_that_power_factor_microvolt_per_K": {"300 K": -65, "600 K": -135, "900 K": -170}, "with_a_coefficient_of_at_least_100_microvolt_per_K": {"highest_power_factor_over_relaxation_time_1e10_W_per_m_K2_s": {"300 K": 4.7}, "doping_at_that_power_factor_per_cm3": {"300 K": 2e+20}, "seebeck_coefficient_at_that_power_factor_microvolt_per_K": {"300 K": -101}}, "gap_of_these_bands_eV": 2.78}, "ground_state": {"method": "r²SCAN", "program": "dft", "energy_above_hull_meV_per_atom": 0, "magnetic_order": "none"}, "notes_on_the_results": {"notes": ["The bands have a gap of 2.78 eV, against a gap of 2.81 eV without spin–orbit coupling.", "Within 0.3 eV of their bottom, the conduction bands have minima at the zone-boundary point k = (0, 0.5, −0.5) (one valley). Here k is in the reciprocal axes of the conventional cell. Valleys with a barrier of under 15 meV between them count as one.", "The highest power factor is sought among the dopings of 10¹⁷ to 10²¹ per cm³ that give the coefficient the carriers' own sign, and leave the Fermi level within 0.5 eV of the gap. At 300 K it is still rising at one of those limits. At 300 K its coefficient is under 100 μV/K in size, so the carriers' own conduction of heat would leave a poor thermoelectric."]}, "run_times": {"this_property": ["r²SCAN+SOC single point with band energies, 3 runs (17 atoms, 45 k-points): from 32 s (bands at 7 k-points) to 69 s (bands at 160 k-points) on 16 vCPUs (Intel Xeon), summing to 2.5 min.", "BoltzTraP2, band interpolation and Boltzmann transport (17 atoms, 16 bands, 212 irreducible k-points): 5 s on 4 vCPUs (AMD EPYC).", "BoltzTraP2, band interpolation and search for valleys (17 atoms, 16 bands, 212 irreducible k-points): 3 s on 4 vCPUs (AMD EPYC).", "Together these used 41 vCPU-minutes."]}}